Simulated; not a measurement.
{"reaction": "[Sc(H₂O)₇]³⁺ + NH₂OH ⇌ [Sc(NH₂OH)(H₂O)₆]³⁺ + H₂O", "what": "Binding of NH₂OH, to give Sc(III) with 1 × hydroxylamine, at a net charge of +3", "ligand": {"name": "hydroxylamine", "as_a_neutral_molecule": "NH₂OH", "SMILES_without_its_movable_protons,_and_with_its_donors_numbered": "[NH2:1][O-:2]"}, "about": "An equilibrium in water at 25 °C and infinite dilution, of the sort that decides what wet etches, cleans and polishes dissolve and keep in solution. A complex here has one central atom, and is given in its lowest form found, with whatever number of bound waters that has. Ions and ligands are crossed to fill series, so many of these species would really precipitate, polymerise or react further, or form too slowly to be seen, and none of that is considered.", "series": ["Binding of NH₂OH, to give M(III) with 1 × hydroxylamine, at a net charge of +3", "Binding of L, with a charge of 0, to give Sc(III) with 1 × L, at a net charge of +3", "Binding of NH₂OH, to give Sc(III) with n × hydroxylamine, at a net charge of +3"], "method": {"solvent": "There are two models of the water, both inside a continuum. The fuller one gives each solute 12 explicit outer waters, beyond any that are bound to its centre. The other has no outer waters. The continuum has no hydrogen bonds, and hydrates small or highly charged ions too weakly, so without outer waters a reaction that neutralises charge is often too favourable by many powers of ten.", "structures": "The learned potential OrbMol-v2, with a cheap continuum and corrections from DFT, searched the number of bound waters, the donors, the protons' places, the shape and the conformation. The lowest forms were then relaxed in B3LYP-D4 by PySCF, in C-PCM water with SMD's radii, with def2-SVP on H to F, def2-TZVP on heavier atoms (less the main groups' f functions), and diffuse functions on N, chalcogens and halogens. They were ranked by their free energy in ωB97M-V, the main method, less 8 kJ/mol for each bound water, which is our estimate of its gain from outer waters. The lowest was given outer waters, as were any close second and any likely form with one or two more bound waters, which may last only among outer ones. The lowest of those was then taken, by that method and the potential's vibrations, or by DFT's own where those were in doubt. It's used in every method. The model with no outer waters uses the form from which that cluster was begun, which needn't be its own lowest. Except under its clusters, a species is described below as it is with no outer waters.", "outer_waters": "The learned potential searched about 250 arrangements of the outer waters on that form, and B3LYP-D4 relaxed the whole of the likeliest cluster in which the solute keeps its protons and ligands. Its vibrations are from one-sided differences of DFT's forces, less the potential's estimate of their anharmonic error. A solute X has the chemical potential of X(H₂O)₁₂, less that of (H₂O)₁₂ at a twelfth of the liquid's concentration. One minimum so stands for the liquid's many arrangements. Bound waters may come off as it relaxes, which leaves more than 12 outer ones, and those further ones are subtracted at water's own chemical potential. The solute's conformation isn't searched again among the waters, so it may keep an inner hydrogen bond that they would really open. A free ligand, or an ion with only water's ligands, usually has the mean of two or three independent searches. Any CCSD(T) value with outer waters is ωB97M-V's, plus what CCSD(T) changes in the reaction without them, in which each proton is for this counted as H₃O⁺ less H₂O. There is none if a species has another form among the waters.", "free_energies": "All methods share the terms for nuclear motion: a rigid rotor with B3LYP-D4's unscaled harmonic vibrations, from differences of its forces, with Grimme's free-rotor entropy for modes under about 100 cm⁻¹. Small imaginary wavenumbers, which waters' nearly free turns often give, count as real. The terms include the spin's multiplicity and the symmetry number, which for a complex and its clusters is that of its donors on the nearest ideal polyhedron, halved if it's chiral and its ligand isn't. A linear complex has the whole molecule's, if that is larger. Other forms, conformers and orbital degeneracy aren't counted. Solutes are at 1 mol/L, and water is the pure liquid.", "energies": "Final energies are single points by PySCF, in the def2-TZVPD basis with density fitting, in SMD's continuum of water at 25 °C, with SMD18's radii for Br and I and at least 2 Å for each metal. Elements past Kr have def2's scalar-relativistic core potentials, and there is no other relativity, no spin–orbit coupling and no counterpoise correction. The second continuum is C-PCM, with 1.2 times the van der Waals radii (1.32 Å for H, and at least 2.4 Å for metals) and no surface tensions. The values in a vacuum are on the same structures. There most ions with two or more negative charges don't bind their last electrons, which only the basis holds in. CCSD(T) is a composite estimate of its basis limit in a vacuum, with ωB97M-V's solvation energy added: Hartree–Fock in quadruple zeta, MP2's correlation extrapolated from triple and quadruple zeta (both by PySCF), and Psi4's DLPNO-CCSD(T) less its local MP2 in triple zeta, with its normal cut-offs, but for a tight one on pairs and looser ones on triples. The bases are jun-cc-pV(n+d)Z for H, B to F and Al to Cl, cc-pwCVnZ for the d block, and aug-cc-pwCVnZ less its highest diffuse shell for the heavier p block, with core potentials from Cu on. The d block's outer cores and the heavier p block's d shells are correlated, and other cores are frozen. On 14 small reactions of ours, the local approximation was 0.014 eV (0.6% of their mean size) from canonical CCSD(T) on average, and at most 0.04 eV (3%), and bound every complex a little too weakly.", "water": "With outer waters, a water molecule's chemical potential is the step from (H₂O)₁₂ to (H₂O)₁₃, by the means of about 16 searches of each. Without them, it's that of one molecule in the continuum, at 55.34 mol/L.", "properties": "Charges, spins and Wiberg's bond orders are of ωB97M-V's orbitals in SMD, in intrinsic atomic orbitals that are built on the free atoms' Hartree–Fock orbitals. The frontier levels are that calculation's too, where the lowest empty one is often a diffuse state, and the dipole is about the centre of mass.", "tests": "Of 464 species that were searched again with twice the starts, 13 came out over 14 kJ/mol lower with outer waters, which is 2.5 powers of ten in a constant, and 13 as much higher. The largest fall was 25 kJ/mol. Of 925 searches of outer waters on ions that had several, 1 ended over 25 kJ/mol above their middle one, or the lower of two. Such a stray is left out, but wouldn't be noticed in a complex with a ligand, which nearly always has only one. In 189 reactions with no outer waters, ωB97M-V/def2-QZVPPD was 2.9 kJ/mol from the main method on average (4.2% of their free energies' mean size). In 189 reactions with no outer waters, ωB97M-V by Psi4 was 0.9 kJ/mol from the main method on average (1.3% of their free energies' mean size).", "runs": "The runs below include those on rival forms, whose warnings needn't apply to the forms that are used."}, "doubts": ["Some of these results are doubtful; see the notes after them."], "results": [{"model": "with 12 outer waters", "equation": "[Sc(H₂O)₇]³⁺ + NH₂OH ⇌ [Sc(NH₂OH)(H₂O)₆]³⁺ + H₂O", "known_error": "Against 553 binding constants that were measured, or follow from measured constants, ωB97M-V's values with 12 outer waters were 2.5 powers of ten off on average (50% of their mean size), with a mean error of +1.8. The other methods' average misses were: PBE0-D3(BJ) 3.3, r²SCAN-D4 2.9, CCSD(T) 2.5 (on 131). Between like-charged cases that differ only in the ion or the ligand, the 2741 changes were off by 67% of their measured mean size, and 92% of the 1754 of a power of ten or more had the right sign. Within one oxidation state, the 2708 changes were off by 67% of their measured mean size, and 92% of the 1736 of a power of ten or more had the right sign. The check of ωB97M-V, whose marks were 2 powers of ten, 50% and 85%, was missed. For the 270 with a ligand that we class, like this one, as binding by one donor, the mean error was +0.3, with a standard deviation of 1.9. For the 7 with this ion, the mean error was +0.7, with a standard deviation of 2.4. Too few have this case's charges or this ligand to give an error for those.", "scatter": "Independent searches of one solute's outer waters scatter by about 6 kJ/mol, which here is a standard deviation of about 1.4 in the value.", "log₁₀ K of binding": {"ωB97M-V": 5.6, "PBE0-D3(BJ)": 6.7, "r²SCAN-D4": 6.7, "CCSD(T)": 5.3}, "agreement": "The 4 methods agree in sign, and span 1.4, or 25% of ωB97M-V's value. They share the structures and the model of the water, whose errors aren't in that spread."}, {"model": "with no outer waters", "equation": "[Sc(H₂O)₇]³⁺ + NH₂OH ⇌ [Sc(NH₂OH)(H₂O)₆]³⁺ + H₂O", "known_error": "Against 553 binding constants that were measured, or follow from measured constants, ωB97M-V's values with no outer waters were 9.3 powers of ten off on average (185% of their mean size), with a mean error of +9.3. The other methods' average misses were: PBE0-D3(BJ) 10.0, r²SCAN-D4 10.1, LC-ωPBE-D3(BJ) 10.4, CCSD(T) 9.1 (on 188). Between like-charged cases that differ only in the ion or the ligand, the 2741 changes were off by 121% of their measured mean size, and 93% of the 1754 of a power of ten or more had the right sign. Within one oxidation state, the 2708 changes were off by 120% of their measured mean size, and 93% of the 1736 of a power of ten or more had the right sign. The check of ωB97M-V, whose marks were 2 powers of ten, 50% and 85%, was missed. For the 270 with a ligand that we class, like this one, as binding by one donor, the mean error was +6.9, with a standard deviation of 5.1. For the 7 with this ion, the mean error was +13.3, with a standard deviation of 3.9. Too few have this case's charges or this ligand to give an error for those.", "log₁₀ K of binding": {"ωB97M-V": 4.2, "PBE0-D3(BJ)": 5.4, "r²SCAN-D4": 5.8, "LC-ωPBE-D3(BJ)": 5.0, "CCSD(T)": 3.9}, "agreement": "The 5 methods agree in sign, and span 1.9, or 45% of ωB97M-V's value. They share the structures and the model of the water, whose errors aren't in that spread.", "in_another_continuum": {"ωB97M-V in C-PCM": 6.7}}], "free_energy's_parts_kJ_per_mol": {"ωB97M-V energy in a vacuum": -128.8, "ωB97M-V SMD solvation": 83.8, "B3LYP-D4 nuclear motion, with spin and symmetry": 20.9, "total with no outer waters": -24.1, "ωB97M-V change to the model with outer waters": -8.0, "total with 12 outer waters": -32.0}, "species": [{"species": "[Sc(H₂O)₇]³⁺", "spin": "singlet", "coordination_number": 7, "shape": "capped octahedral", "bonds_to_the_centre": [{"donor": "H₂O", "B3LYP-D4_lengths_Å": [2.16, 2.173, 2.178, 2.189, 2.195, 2.199, 2.212], "ωB97M-V_bond_orders": [0.38, 0.36, 0.37, 0.35, 0.35, 0.35, 0.33]}], "ωB97M-V_charges_e": {"Sc": 1.55, "H₂O, on average": 0.21}, "most_positive_proton": {"on": "O", "ωB97M-V_charge_e": 0.447, "B3LYP-D4_bond_length_Å": 0.972}, "ωB97M-V_levels_eV": {"highest filled": -12.753, "lowest empty": 0.235}, "ωB97M-V_dipole_D": 4.63, "ωB97M-V_SMD_solvation_energy_kJ_per_mol": -1905.3, "CCSD_T1_diagnostic": 0.0109, "B3LYP-D4_zero_point_energy_kJ_per_mol": 456.4, "symmetry_number": 3, "searched": {"relaxations by the learned potential": 264, "constitutions ranked by DFT": 11, "forms that DFT began to relax": 6}, "other_forms": [{"form": "[Sc(H₂O)₈]³⁺", "spin": "singlet", "shape": "square antiprismatic", "donors": {"H₂O": 8}, "free_energy_above_it_with_no_outer_waters_kJ_per_mol": {"ωB97M-V": 6.5, "PBE0-D3(BJ)": 12.3, "r²SCAN-D4": 4.6, "LC-ωPBE-D3(BJ)": 13.4}}, {"form": "[Sc(H₂O)₆]³⁺", "spin": "singlet", "shape": "octahedral", "donors": {"H₂O": 6}, "free_energy_above_it_with_no_outer_waters_kJ_per_mol": {"ωB97M-V": -2.6, "PBE0-D3(BJ)": -6.2, "r²SCAN-D4": 3.5, "LC-ωPBE-D3(BJ)": -10.1}}], "forms_compared_with_outer_waters": {"about": "Each is from its own search, and as DFT left it. Their free energies are by ωB97M-V and the learned potential's vibrations, and are unsure by about 10 kJ/mol. ", "forms": [{"form": "[Sc(H₂O)₇]³⁺", "spin": "singlet", "shape": "capped trigonal prismatic", "donors": {"H₂O": 7}, "free_energy_kJ_per_mol": 0}, {"form": "[Sc(H₂O)₈]³⁺", "spin": "singlet", "shape": "square antiprismatic", "donors": {"H₂O": 8}, "free_energy_kJ_per_mol": 9}]}, "its_clusters_with_outer_waters": [{"hydrogen_bonds_given_to_the_outer_waters": 12, "hydrogen_bonds_taken_from_them": 1, "ωB97M-V_charge_on_them_e": 0.93, "B3LYP-D4_bonds_to_the_centre_Å": {"H₂O": [2.141, 2.158, 2.164, 2.188, 2.199, 2.228, 2.256]}, "ωB97M-V_chemical_potential_less_that_with_no_outer_waters_kJ_per_mol": -60.4}, {"hydrogen_bonds_given_to_the_outer_waters": 13, "hydrogen_bonds_taken_from_them": 3, "ωB97M-V_charge_on_them_e": 0.87, "B3LYP-D4_bonds_to_the_centre_Å": {"H₂O": [2.143, 2.181, 2.2, 2.211, 2.22, 2.227, 2.238]}, "ωB97M-V_chemical_potential_less_that_with_no_outer_waters_kJ_per_mol": -45.9}]}, {"species": "NH₂OH", "spin": "singlet", "the_ligands'_movable_protons_are_on": {"O on N": 1}, "most_positive_proton": {"on": "O", "ωB97M-V_charge_e": 0.421, "B3LYP-D4_bond_length_Å": 0.969}, "ωB97M-V_most_negative_donor's_charge_e": -0.55, "ωB97M-V_levels_eV": {"highest filled": -10.035, "lowest empty": 1.509}, "ωB97M-V_dipole_D": 0.78, "ωB97M-V_SMD_solvation_energy_kJ_per_mol": -21.9, "CCSD_T1_diagnostic": 0.0104, "B3LYP-D4_zero_point_energy_kJ_per_mol": 104.1, "symmetry_number": 1, "searched": {"relaxations by the learned potential": 132, "constitutions ranked by DFT": 2, "forms that DFT began to relax": 3}, "its_clusters_with_outer_waters": [{"hydrogen_bonds_given_to_the_outer_waters": 2, "hydrogen_bonds_taken_from_them": 2, "ωB97M-V_charge_on_them_e": -0.06, "ωB97M-V_chemical_potential_less_that_with_no_outer_waters_kJ_per_mol": 6.5}, {"hydrogen_bonds_given_to_the_outer_waters": 2, "hydrogen_bonds_taken_from_them": 2, "ωB97M-V_charge_on_them_e": -0.05, "ωB97M-V_chemical_potential_less_that_with_no_outer_waters_kJ_per_mol": 9.8}, {"hydrogen_bonds_given_to_the_outer_waters": 1, "hydrogen_bonds_taken_from_them": 2, "ωB97M-V_charge_on_them_e": -0.06, "ωB97M-V_chemical_potential_less_that_with_no_outer_waters_kJ_per_mol": 15.2}]}, {"species": "[Sc(NH₂OH)(H₂O)₆]³⁺", "spin": "singlet", "coordination_number": 7, "shape": "capped octahedral", "opposite_each_other": ["H₂O and H₂O", "H₂O and O on N of NH₂OH"], "bonds_to_the_centre": [{"donor": "O on N of NH₂OH", "B3LYP-D4_lengths_Å": [2.04], "ωB97M-V_bond_orders": [0.6]}, {"donor": "H₂O", "B3LYP-D4_lengths_Å": [2.181, 2.201, 2.213, 2.224, 2.224, 2.252], "ωB97M-V_bond_orders": [0.36, 0.35, 0.33, 0.33, 0.31, 0.3]}], "ωB97M-V_charges_e": {"Sc": 1.49, "NH₂OH": 0.34, "H₂O, on average": 0.19}, "the_ligands'_movable_protons_are_on": {"amine N": 1}, "most_positive_proton": {"on": "O", "ωB97M-V_charge_e": 0.444, "B3LYP-D4_bond_length_Å": 0.971}, "ωB97M-V_levels_eV": {"highest filled": -11.37, "lowest empty": 0.266}, "ωB97M-V_dipole_D": 4.96, "ωB97M-V_SMD_solvation_energy_kJ_per_mol": -1812.6, "CCSD_T1_diagnostic": 0.012, "B3LYP-D4_zero_point_energy_kJ_per_mol": 507.3, "symmetry_number": 1, "searched": {"relaxations by the learned potential": 176, "constitutions ranked by DFT": 24, "forms that DFT began to relax": 9}, "other_forms": [{"form": "[Sc(NH₂OH)(H₂O)₇]³⁺", "spin": "singlet", "shape": "square antiprismatic", "donors": {"O on N of NH₂OH": 1, "H₂O": 7}, "the_ligands'_movable_protons_are_on": {"amine N": 1}, "free_energy_above_it_with_no_outer_waters_kJ_per_mol": {"ωB97M-V": 12.6, "PBE0-D3(BJ)": 18.6, "r²SCAN-D4": 11.9, "LC-ωPBE-D3(BJ)": 19.9}}, {"form": "[Sc(NH₂OH)(H₂O)₇]³⁺", "spin": "singlet", "shape": "square antiprismatic", "donors": {"O on N of NH₂OH": 1, "H₂O": 7}, "the_ligands'_movable_protons_are_on": {"amine N": 1}, "free_energy_above_it_with_no_outer_waters_kJ_per_mol": {"ωB97M-V": 13.5, "PBE0-D3(BJ)": 20.2, "r²SCAN-D4": 12.5, "LC-ωPBE-D3(BJ)": 20.6}}, {"form": "[Sc(NH₂OH)(H₂O)₅]³⁺", "spin": "singlet", "shape": "octahedral", "donors": {"O on N of NH₂OH": 1, "H₂O": 5}, "the_ligands'_movable_protons_are_on": {"amine N": 1}, "free_energy_above_it_with_no_outer_waters_kJ_per_mol": {"ωB97M-V": 0.0, "PBE0-D3(BJ)": -5.1, "r²SCAN-D4": 4.8, "LC-ωPBE-D3(BJ)": -8.1}}], "B3LYP-D4_harmonic_wavenumbers_cm⁻¹": "45 61 73 131 141 147 153 163 170 180 187 189 192 203 210 216 240 246 265 277 282 287 298 304 323 331 346 352 374 389 400 431 453 542 559 581 593 601 664 1103 1197 1208 1518 1570 1572 1573 1578 1586 1590 1592 1596 3298 3403 3449 3738 3739 3741 3744 3746 3748 3815 3815 3819 3821 3823 3827", "B3LYP-D4_atoms_Å": "Sc 0.000 0.000 0.000; N -0.773 -2.926 -0.370; O -0.995 -1.752 0.320; H -0.470 -2.722 -1.341; H -1.637 -3.488 -0.401; O 0.203 -0.940 -2.037; O 1.540 1.279 -0.970; O 0.931 1.103 1.661; O -1.604 0.470 1.468; O -1.317 1.320 -1.131; O 1.761 -1.314 0.264; H -1.811 1.398 1.665; H 1.815 -1.861 1.065; H -1.153 1.550 -2.060; H -0.326 -0.584 -2.770; H 1.655 2.193 -0.661; H 0.619 0.958 2.570; H -2.456 0.018 1.354; H 1.097 -1.081 -2.391; H -2.280 1.308 -1.006; H 1.606 1.308 -1.938; H 2.644 -0.928 0.140; H 1.898 1.182 1.711; H -0.040 -3.495 0.085", "forms_compared_with_outer_waters": {"about": "Each is from its own search, and as DFT left it. Their free energies are by ωB97M-V and the learned potential's vibrations, and are unsure by about 10 kJ/mol. ", "forms": [{"form": "[Sc(NH₂OH)(H₂O)₆]³⁺", "spin": "singlet", "shape": "capped trigonal prismatic", "donors": {"O on N of NH₂OH": 1, "H₂O": 6}, "the_ligands'_movable_protons_are_on": {"amine N": 1}, "free_energy_kJ_per_mol": 0}, {"form": "[Sc(NH₂OH)(H₂O)₇]³⁺", "spin": "singlet", "shape": "dodecahedral", "donors": {"O on N of NH₂OH": 1, "H₂O": 7}, "the_ligands'_movable_protons_are_on": {"amine N": 1}, "free_energy_kJ_per_mol": 11}]}, "its_clusters_with_outer_waters": [{"hydrogen_bonds_given_to_the_outer_waters": 11, "hydrogen_bonds_taken_from_them": 1, "ωB97M-V_charge_on_them_e": 0.8, "B3LYP-D4_bonds_to_the_centre_Å": {"O on N of NH₂OH": [2.118], "H₂O": [2.139, 2.195, 2.197, 2.204, 2.23, 2.263]}, "ωB97M-V_chemical_potential_less_that_with_no_outer_waters_kJ_per_mol": -59.6}], "the_first_cluster's_B3LYP-D4_atoms_Å": "Sc 0.000 0.000 0.000; N -1.141 -2.820 0.002; O -1.301 -1.568 0.578; H -0.756 -2.704 -0.959; H -2.046 -3.309 -0.047; O 0.085 -1.251 -1.883; O 1.523 1.161 -0.953; O 1.008 0.825 1.777; O -1.545 1.090 1.183; O -1.336 1.047 -1.393; O 1.466 -1.588 0.397; H -1.523 1.034 2.171; H 1.528 -1.961 1.310; H -1.185 0.962 -2.365; H -0.335 -0.866 -2.684; H 2.338 1.551 -0.530; H 0.466 0.934 2.591; H -2.466 0.970 0.908; H 0.996 -1.507 -2.191; H -1.496 2.009 -1.208; H 1.684 1.132 -1.934; H 2.369 -1.663 0.002; H 1.864 0.445 2.099; H -0.484 -3.402 0.545; O 5.013 0.027 1.031; H 4.453 -0.147 1.830; H 5.934 0.027 1.333; O -1.044 -1.906 3.271; H -1.244 -1.791 2.306; H -1.710 -2.520 3.617; O 3.981 -1.855 -0.603; H 4.365 -2.717 -0.382; H 4.478 -1.188 -0.064; O 1.581 -2.519 2.953; H 1.797 -3.449 3.116; H 0.629 -2.400 3.199; O 1.962 0.901 -3.596; H 2.645 1.461 -4.036; H 2.330 -0.009 -3.522; O -0.662 0.426 -3.915; H -1.095 0.462 -4.780; H 0.283 0.698 -4.033; O -1.787 3.657 -0.861; H -1.678 3.784 0.095; H -1.120 4.238 -1.261; O 3.175 -0.319 2.977; H 2.708 -1.178 3.119; H 3.326 0.055 3.859; O 2.553 -1.689 -2.904; H 2.715 -2.457 -3.473; H 3.186 -1.764 -2.149; O -0.895 0.746 3.742; H -1.021 -0.232 3.815; H -1.199 1.149 4.569; O 3.743 2.234 0.040; H 4.282 1.498 0.419; H 3.567 2.829 0.785; O 3.790 2.566 -4.792; H 4.584 2.700 -4.250; H 4.129 2.252 -5.645"}], "notes_on_the_results": {"doubts": ["[Sc(NH₂OH)(H₂O)₆]³⁺: In a cluster with outer waters: It has an imaginary wavenumber of 101i cm⁻¹, which was counted as real, so it may not be a minimum."]}, "run_times": ["a search by a learned potential (OrbMol-v2, with a cheap continuum), with single points by B3LYP-D4 in C-PCM water in PySCF, 3 runs (3 to 28 atoms): 18 to 490 s each on 8 vCPUs (AMD EPYC).", "relaxation of the likeliest forms by B3LYP-D4 in C-PCM water, in PySCF, 2 runs (28 to 30 atoms): 614 to 900 s each on 8 vCPUs (AMD EPYC).", "a search by a learned potential (OrbMol-v2, with a cheap continuum), with single points and forces by B3LYP-D4 in C-PCM water in PySCF, 2 runs (28 to 30 atoms): 324 to 832 s each on 8 vCPUs (AMD EPYC).", "relaxation of the likeliest forms by B3LYP-D4 in C-PCM water, in PySCF, 2 runs (3 to 5 atoms): 17 to 33 s each on 4 vCPUs (AMD EPYC).", "vibrations by B3LYP-D4 in C-PCM water, in PySCF, 2 runs (3 to 5 atoms): 5 to 11 s each on 4 vCPUs (AMD EPYC).", "def2-TZVPD single points in PySCF, in four functionals in SMD water, and in ωB97M-V also in C-PCM and a vacuum, 11 runs (3 to 27 atoms): 11 to 1,013 s each on 4 vCPUs (AMD EPYC, Intel Xeon).", "vibrations by B3LYP-D4 in C-PCM water, in PySCF, 7 runs (19 to 27 atoms): 213 to 1,026 s each on 16 vCPUs (AMD EPYC).", "a search of outer waters by a learned potential (OrbMol-v2, with a cheap continuum), 9 runs (41 to 63 atoms): 557 to 1,588 s each on 32 vCPUs (AMD EPYC, Intel Xeon).", "relaxation with outer waters by B3LYP-D4 in C-PCM water, in PySCF, 9 runs (41 to 63 atoms): 406 to 1,605 s each on 16 vCPUs (AMD EPYC, Intel Xeon).", "def2-TZVPD single points in PySCF, in three functionals in SMD water, 6 runs (58 to 63 atoms): 650 to 1,239 s each on 32 vCPUs (AMD EPYC, Intel Xeon).", "vibrations with outer waters by B3LYP-D4 in C-PCM water, in PySCF, 10 runs (41 to 60 atoms): 809 to 3,874 s each on 32 vCPUs (AMD EPYC, Intel Xeon).", "def2-TZVPD single points in PySCF, in three functionals in SMD water, 3 runs (41 atoms): 702 to 901 s each on 8 vCPUs (AMD EPYC, Intel Xeon)."]}